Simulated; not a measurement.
{"reaction": "WF(OH)5 → WF(OH)4 + OH", "what": "Loss of OH from fluoropentahydroxotungsten as a radical, in the gas", "ligands": {"OH": "hydroxo"}, "about": "Each species is calculated as one uncharged molecule in vacuum, in its lowest form found, whatever its form in a real solid, liquid or vapour. Molecules are chosen to fill series, and some have never been made.", "series": ["Loss of OH from W(OH)5Z as a radical, in the gas", "Loss of OH from W(OH)ₙF₆₋ₙ as a radical, in the gas"], "method": {"program": "The DFT code, in Gaussian basis sets, with all electrons and scalar relativity (X2C).", "structures": "Shapes, conformers and spins were searched with the learned potential OrbMol-v2. The lowest few of each spin were then relaxed in PBE0-D3(BJ), which also gave the harmonic vibrations. That used x2c-TZVPPall on C and H, and the energies' basis on other atoms.", "energies": "Single points on those structures, each with a search for lower electronic states, in x2c-TZVPPall (quadruple zeta from K on) with added diffuse functions, and with no counterpoise correction. Open shells are unrestricted, and so is a singlet where that lowers it. Each species has the spin that is lowest in ωB97M-V, which is the main method. ωB97M(2) is a double hybrid. Its second-order term can fail badly for a partly filled d shell, above all in the first row.", "CCSD(T)": "On restricted Hartree–Fock orbitals, in x2c-TZVPPall, plus MP2's change on going to x2c-QZVPPall with added diffuse functions. Hf to Hg instead have cc-pwCVTZ-PP and cc-pwCVQZ-PP, with core potentials. The valence is correlated, with any shells just under it, and the rest is frozen. It isn't extrapolated to a complete basis.", "thermal_terms": "An ideal gas at 1 bar, of rigid rotors with PBE0-D3(BJ)'s unscaled harmonic vibrations. The entropy of modes under about 100 cm⁻¹ is damped by Grimme's formula. Only one conformer counts, so entropies and free energies of floppy molecules are rough. All the methods share these terms, and the spin–orbit shift.", "charges_and_bond_orders": "Intrinsic charges and spin populations come from the DFT code's own form of intrinsic atomic orbitals, and bond orders are Wiberg–Mayer indices in similar orbitals.", "spin_orbit_coupling": "Its shift is that of self-consistent two-component PBE0, in a triple-zeta basis with spin–orbit core potentials on heavy atoms. A light degenerate radical has its first-order lowering instead, and a free F, Cl or Br atom has its hydride's shift plus that lowering (an atom's from the DFT code's built-in PBE atom)."}, "check_against_measurements": "This reaction counts as unchecked, as the check had too few cases like it. On 30 measured transition metals' bond enthalpies (nearly all to F, Cl or methyl, and none of them to Zr or Hf), ωB97M-V is off by a mean of 18 kJ/mol (4.8%), and passes the marks that were set beforehand.", "check_of_the_search": "Of 139 random reactions that were searched again, with 2.5 times the effort and other random starts, 0 of 263 species and 2 of 32 saddles came out over 4 kJ/mol lower. The largest fall in a barrier was 41 kJ/mol (13%). The reaction enthalpies moved by a mean of 0.1 kJ/mol (0.04%). That leaves out 1 whose repeat hadn't ended.", "products_less_reactants": {"enthalpy_at_298_K_kJ_per_mol": {"ωB97M-V": 327.4, "PBE0-D3(BJ)": 330.6, "r²SCAN-D4": 359.8, "ωB97M(2)": 341.6, "CCSD(T)": 337.3}, "agreement": "The 5 values agree on its sign. They span 32 kJ/mol, or 10% of ωB97M-V's.", "its_parts_kJ_per_mol": {"ωB97M-V electronic energy": 336.6, "spin–orbit shift": -2.5, "PBE0-D3(BJ) zero-point energy": -11.3, "heating to 298 K": 4.6}, "PBE0-D3(BJ)_entropy_at_298_K_J_per_mol_K": 155, "ωB97M-V_Gibbs_energy_at_1_bar_kJ_per_mol": {"298 K": 281, "500 K": 251, "700 K": 221}, "D3(BJ)_dispersion's_part_of_PBE0's_value_kJ_per_mol": 5.6}, "the_broken_bond_in_PBE0-D3(BJ)": {"ligand": "OH", "distances_Å": {"W–O": 1.933}, "bond_order": 0.83, "relaxed_force_constant_N_per_m": 319, "ligand's_intrinsic_charge_e": -0.39, "ligand's_Bader_charge_e": -0.57, "electronic_energy_to_part_the_unrelaxed_fragments_kJ_per_mol": 445, "their_relaxation_afterwards_kJ_per_mol": {"the rest": -105, "the ligand": 0}}, "ceilings_on_the_rate": {"method": "A rough ceiling, as no path was searched: the equilibrium constant, times the rate at which the two products would rejoin if every collision of hard spheres 5 Å across did so, and at most kT/h. A barrier to rejoining, a change of spin or the need to line up makes the real rate lower, perhaps by powers of ten. It's the forward rate alone, in the high-pressure limit, so a small molecule at a reactor's pressure can be far slower, and a surface far faster. The rates aren't checked against measurements, and an error of 10 kJ/mol changes one 8-fold at 300 °C. The methods share their entropies, whose error can be tenfold too, and isn't in the spread.", "200 °C": {"log10_of_the_rate_per_s": {"ωB97M-V": -18.1, "PBE0-D3(BJ)": -18.5, "r²SCAN-D4": -21.7, "ωB97M(2)": -19.7, "CCSD(T)": -19.2}, "spread_across_methods_in_powers_of_ten": 3.6, "in_ωB97M-V": {"set_by": "the products' parting", "ΔH_kJ_per_mol": 326, "log10_of_the_prefactor_of_exp(−ΔH/RT)_per_s": 17.9}}, "300 °C": {"log10_of_the_rate_per_s": {"ωB97M-V": -11.9, "PBE0-D3(BJ)": -12.2, "r²SCAN-D4": -14.9, "ωB97M(2)": -13.2, "CCSD(T)": -12.8}, "spread_across_methods_in_powers_of_ten": 3.0, "in_ωB97M-V": {"set_by": "the products' parting", "ΔH_kJ_per_mol": 325, "log10_of_the_prefactor_of_exp(−ΔH/RT)_per_s": 17.7}}, "400 °C": {"log10_of_the_rate_per_s": {"ωB97M-V": -7.6, "PBE0-D3(BJ)": -7.8, "r²SCAN-D4": -10.1, "ωB97M(2)": -8.6, "CCSD(T)": -8.3}, "spread_across_methods_in_powers_of_ten": 2.5, "in_ωB97M-V": {"set_by": "the products' parting", "ΔH_kJ_per_mol": 324, "log10_of_the_prefactor_of_exp(−ΔH/RT)_per_s": 17.6}}}, "species": [{"species": "WF(OH)5", "name": "fluoropentahydroxotungsten", "formula": "H5FO5W", "spin": "singlet", "starts_relaxed": {"by the learned potential": 40, "by DFT, until clearly higher": 3}, "in_PBE0-D3(BJ)": {"bonds_to_the_centre": [{"ligand": "F", "count": 1, "distances_Å": {"W–F": 1.899}, "bond_order": 0.66, "relaxed_force_constant_N_per_m": 327, "ligand's_intrinsic_charge_e": -0.52}, {"ligand": "OH", "count": 2, "distances_Å": {"W–O": 1.927}, "bond_order": 0.84, "relaxed_force_constant_N_per_m": 317, "ligand's_intrinsic_charge_e": -0.39}, {"ligand": "OH", "count": 1, "distances_Å": {"W–O": 1.857}, "bond_order": 1.01, "relaxed_force_constant_N_per_m": 425, "ligand's_intrinsic_charge_e": -0.27}, {"ligand": "OH", "count": 2, "distances_Å": {"W–O": 1.876}, "bond_order": 0.99, "relaxed_force_constant_N_per_m": 390, "ligand's_intrinsic_charge_e": -0.28}], "angles_degrees": {"F–W–O": [82, 88, 101, 161], "O–W–O": [78, 82, 87, 90, 91, 97, 102, 105, 163, 164]}, "centre's_charge_e": {"intrinsic": 2.17, "Bader": 3.3}, "dipole_moment_D": 1.51, "highest_filled_level_eV": -9.09, "orbital_gap_eV": 6.47, "zero_point_energy_kJ_per_mol": 189.5, "entropy_at_298_K_J_per_mol_K": 408, "strongest_harmonic_infrared_bands_[cm⁻¹,km/mol]": [[639, 304], [653, 636], [702, 262], [794, 226], [3905, 479]], "atoms_Å": "W 0.000 0.000 0.000; F 1.840 0.057 0.464; O 0.541 -1.620 -0.891; H 1.485 -1.791 -0.876; O -1.695 -0.652 -0.387; H -1.855 -1.555 -0.669; O 0.454 0.917 -1.640; H 0.842 0.362 -2.318; O -0.517 1.761 0.390; H -0.436 2.419 -0.306; O -0.187 -0.464 1.816; H 0.506 -0.296 2.457"}}, {"species": "WF(OH)4", "name": "fluorotetrahydroxotungsten", "formula": "H4FO4W", "spin": "doublet", "⟨S²⟩_in_ωB97M-V": 0.753, "starts_relaxed": {"by the learned potential": 32, "by DFT, until clearly higher": 4}, "in_PBE0-D3(BJ)": {"bonds_to_the_centre": [{"ligand": "F", "count": 1, "distances_Å": {"W–F": 1.824}, "bond_order": 0.81, "relaxed_force_constant_N_per_m": 521, "ligand's_intrinsic_charge_e": -0.44}, {"ligand": "OH", "count": 4, "distances_Å": {"W–O": 1.907}, "bond_order": 0.91, "relaxed_force_constant_N_per_m": 272, "ligand's_intrinsic_charge_e": -0.38}], "angles_degrees": {"F–W–O": [110], "O–W–O": [83, 140]}, "centre's_charge_e": {"intrinsic": 1.97, "Bader": 2.86}, "centre's_intrinsic_spin_population": 0.92, "dipole_moment_D": 0.8, "highest_filled_level_eV": -6.04, "orbital_gap_eV": 4.07, "zero_point_energy_kJ_per_mol": 155.7, "entropy_at_298_K_J_per_mol_K": 380, "strongest_harmonic_infrared_bands_[cm⁻¹,km/mol]": [[580, 281], [669, 375], [723, 183], [882, 479], [3824, 288]], "atoms_Å": "W 0.000 0.000 0.000; F 0.700 0.366 -1.644; O -0.918 -1.670 -0.045; H -0.407 -2.404 0.312; O 0.423 1.411 1.210; H -0.299 2.034 1.346; O 1.261 -0.974 1.045; H 1.744 -0.430 1.675; O -1.762 0.713 0.135; H -2.455 0.058 -0.002"}}, {"species": "OH", "name": "hydroxyl radical", "formula": "HO", "smiles": "[OH]", "spin": "doublet", "⟨S²⟩_in_ωB97M-V": 0.753}], "run_times": ["search over shapes, conformers and spins, with the learned potential OrbMol-v2, 3 runs (2 to 12 atoms): 14 to 80 s each on 4 vCPUs (AMD EPYC, Intel Xeon).", "PBE0-D3(BJ) relaxations and vibrations, in the DFT code (12 atoms): 403 s on 8 vCPUs (AMD EPYC).", "single points in four functionals, with PBE0's charges and bond orders, in the DFT code (12 atoms): 84 s on 8 vCPUs (AMD EPYC).", "PBE0-D3(BJ) relaxations and vibrations, in the DFT code, 2 runs (2 to 10 atoms): 5 to 1,508 s each on 4 vCPUs (AMD EPYC).", "single points in four functionals, with PBE0's charges and bond orders, in the DFT code, 2 runs (2 to 10 atoms): 8 to 221 s each on 4 vCPUs (AMD EPYC).", "PBE0 single points without and with spin–orbit coupling, in the DFT code, 3 runs (2 to 12 atoms): 4 to 117 s each on 4 vCPUs (AMD EPYC).", "CCSD(T) in a triple-zeta basis, and MP2 in a quadruple-zeta one, in the DFT code, 2 runs (10 to 12 atoms): 272 to 718 s each on 16 vCPUs (AMD EPYC).", "CCSD(T) in a triple-zeta basis, and MP2 in a quadruple-zeta one, in the DFT code (2 atoms): 3 s on 4 vCPUs (AMD EPYC).", "PBE0-D3(BJ) single points of the two unrelaxed fragments, in the DFT code (10 atoms): 29 s on 4 vCPUs (AMD EPYC)."]}